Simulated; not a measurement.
{"formula": "CaSi2O5", "space_group": "P-1", "property": "point defect", "of": {"defect": "interstitial O"}, "method": {"name": "r²SCAN supercell at one k-point, searched from several starting structures in PBEsol, corrected for its size, and set against HSE06's band edges", "program": "VASP 6.6.1, with our DFT code for the band edges and the permittivity, and pydefect 0.10.1 for the correction"}, "notes": ["Charges from 0 to −2 were calculated, in a supercell of 128 atoms whose images lie 10.4 Å apart. There, at one mean-value k-point, away from Γ, VASP relaxed nine defect structures with PBEsol, and then, with r²SCAN, the best at each charge that the defect held. A relaxation stops, often at its first step in the second functional, once it is predicted to gain under 4 meV more in the first or 8 meV in the second, and that gain is counted. One that runs out of steps may have up to 50 meV left. The size correction (after Kumagai and Oba) uses a static permittivity of 8.5 to 10.2 by axis.", "Each charge's spin was chosen at a k-point that splits degenerate levels, and in PBEsol unless another came close there, so a higher one may be the true one. Only its likeliest places were calculated, so a lower one may have been missed. Only the nearest neighbours are listed, so longer bonds may be left out.", "The remaining notes are on the crystal's structure and ground state.", "The measured crystal that matches it was made under high pressure, and may be only metastable at normal pressure.", "The gap in r²SCAN is typically 20 to 30% too narrow, by our tests."], "caution": "Some of these results are doubtful; see the notes after them.", "structure": {"cell": {"a": 6.52, "b": 7.243, "c": 7.55, "alpha": 69.52, "beta": 81.62, "gamma": 84.79}, "sites": [["Ca", "2i", 0.113, 0.5291, 0.2134], ["Ca", "2i", 0.318, 0.9587, 0.3202], ["Si", "1a", 0, 0, 0], ["Si", "1h", 0.5, 0.5, 0.5], ["Si", "2i", 0.1581, 0.1841, 0.5785], ["Si", "2i", 0.3, 0.7468, 0.778], ["Si", "2i", 0.3739, 0.3015, 0.93], ["O", "2i", 0.025, 0.8477, 0.2417], ["O", "2i", 0.0696, 0.199, 0.387], ["O", "2i", 0.1204, 0.8054, 0.9339], ["O", "2i", 0.2167, 0.496, 0.9002], ["O", "2i", 0.2496, 0.3998, 0.5386], ["O", "2i", 0.2537, 0.1002, 0.9853], ["O", "2i", 0.3263, 0.9985, 0.6338], ["O", "2i", 0.3846, 0.6893, 0.5809], ["O", "2i", 0.4499, 0.6573, 0.2554], ["O", "2i", 0.4779, 0.2761, 0.1231]], "relaxed_in": "r²SCAN", "starting_structure": "a measured one from the Crystallography Open Database"}, "values": {"stable_charges": null, "transition_levels": null, "formation_energy_with_fermi_level_at_valence_band_top_eV": null, "formation_energy_with_fermi_level_in_mid_gap_eV": null}, "ground_state": {"method": "r²SCAN", "program": "our DFT code", "energy_above_hull_meV_per_atom": 62, "magnetic_order": "none"}, "notes_on_the_results": {"notes": ["The band edges are HSE06's, by our DFT code, 6.9 eV apart. Aligned by the mean electrostatic potential, HSE06's valence-band top lies 0.86 eV below r²SCAN's, and its conduction-band bottom 0.22 eV above r²SCAN's, whose gap is 5.85 eV with the supercell's settings. Unless it is said below, a deep level stays put while those edges move, so its depth changes by that edge's shift.", "The defect's levels aren't settled, since at a charge of −2 a run didn't finish or didn't settle.", "The study goes on without counting those runs of the defect, so none of the numbers below is settled. As the Fermi level rises through the gap, the defect's charge goes from 0 to −1, then −2. (0/−1) lies 3.32 eV above the valence-band top and 3.62 eV below the conduction-band bottom. (−1/−2) lies 3.44 eV above the valence-band top and 3.50 eV below the conduction-band bottom.", "At a charge of −2, it has 2 Si at 1.79 to 1.84 Å and 2 Ca at 2.31 to 2.49 Å, and one O atom has moved 1.2 Å away from it. At a charge of −1, with one unpaired electron and 88% of the atoms' spin on two O, it has 2 Si at 1.84 to 1.96 Å, 1 O at 2.01 Å and 2 Ca at 2.44 Å, and one O atom has moved 1.0 Å away from it. At a charge of 0, it has 1 O at 1.55 Å and 1 Si at 1.87 Å.", "Formation energy, not settled: 2.39 eV with the Fermi level in mid-gap (2.58 eV at the valence-band top and −4.54 eV at the conduction-band bottom), under the conditions of growth that favour the defect most, with a chemical potential, counted from the element at 0 K, of −1.10 eV for O, in equilibrium with O₂ gas at 1000 K and 1 bar. Under the conditions that favour it least, it costs 3.43 eV more. Where the energy is below zero, the defect would form until it had moved the Fermi level. These energies put the crystal 62 meV per atom above its competing phases of other formulas, so it is taken as level with them, which narrows the chemical potentials' range or fixes them.", "At a charge of −1 the defect can capture an electron from the conduction-band bottom, which frees 3.50 eV. Its luminescence isn't settled, since its levels aren't, so these numbers are only for information. The atoms then move, by 2.4 amu^½ Å in mass-weighted distance, and give 2.04 eV to phonons, so the emission peaks at 1.46 eV. Of that relaxation, 0.42 eV is the correction for the cell's size, mostly for the ions' polarisation beyond it. The motion and its forces are only those within the cell. By the forces that set off that motion, the phonons' mean energy is 82 meV, and so the Huang–Rhys factor is 25. That makes the band 0.96 eV wide at half its height in the cold, and 1.01 eV at 300 K. The two states' parabolas cross 0.26 eV up, which is the classical barrier to capture without light. Any error in HSE06's gap passes into these energies.", "At a charge of −2 at least one starting structure didn't settle, or rearranged the whole cell, and is left out. No run was made at a positive charge, since the search stops where PBEsol shows no level of the defect's own for more holes, so such a state isn't ruled out.", "Another form of this crystal is 1 meV per atom lower, so this one may be unstable to a distortion that this supercell can't hold."], "on_the_method": {"known_error": "This sort of defect wasn't checked systematically, but donors' levels deeper than 0.1 eV were 0.4 eV from measured ones on average, and anion vacancies' 0.6 eV; formation energies were 0.5 eV off for Schottky and Frenkel pairs, nearly all in halides, and a like calculation of neutral oxygen vacancies was 0.8 eV off."}}, "run_times": {"this_property": ["Our DFT code, r²SCAN single point (32 atoms, 36 k-points): 7 s on 16 vCPUs (AMD EPYC).", "Our DFT code, HSE06 single point with band energies (32 atoms, 18 k-points, bands at 2 k-points): 1.8 min on 16 vCPUs (AMD EPYC).", "Our DFT code, r²SCAN single point with band energies (32 atoms, 60 k-points, bands at 4 k-points): 11 s on 16 vCPUs (AMD EPYC).", "Our DFT code, r²SCAN DFPT Γ-point phonons, permittivity and Born charges with their ground state (32 atoms, 36 k-points, further k-points of its own for the field's response): 86 s on 16 vCPUs (AMD EPYC).", "pydefect, finite-size charge corrections, 7 runs: 2 to 3 s each on 4 vCPUs (AMD EPYC), summing to 20 s.", "Its runs, timed or not, include those on the perfect crystal, and any on an element, but not those behind its hull of competing phases."]}}